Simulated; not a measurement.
{"formula": "KReH2Br8", "space_group": "P-1", "property": "a calculation that gave no result", "of": {"calculation": "magnetocrystalline anisotropy", "settings": {"functional": "r2SCAN", "self-consistent": false}}, "method": {"name": "magnetocrystalline anisotropy, for the crystal as relaxed in r²SCAN+rVV10", "program": "dft"}, "notes": ["The remaining notes are on the crystal's structure and ground state.", "Without a U, the gap in r²SCAN+rVV10 of a compound with moments on an open d shell can be several times too narrow.", "The magnetic orders were compared without spin–orbit coupling, which is strong on Re, and can change which is lowest.", "r²SCAN+rVV10 can choose the wrong magnetic order, or give one to a crystal that really has none."], "caution": "The crystal's structure or ground state is in some doubt; see the notes after the results.", "structure": {"cell": {"a": 6.36, "b": 6.414, "c": 8.983, "alpha": 74.97, "beta": 82.19, "gamma": 78.87}, "sites": [["K", "1a", 0, 0, 0], ["Re", "1b", 0, 0, 0.5], ["H", "2i", 0.4354, 0.7275, 0.2732], ["Br", "2i", 0.1342, 0.2336, 0.2492], ["Br", "2i", 0.0999, 0.25, 0.6356], ["Br", "2i", 0.3611, 0.775, 0.525], ["Br", "2i", 0.4883, 0.6999, 0.116]], "relaxed_in": "r²SCAN+rVV10", "starting_structure": "a calculated one from the Alexandria database"}, "ground_state": {"method": "r²SCAN+rVV10", "program": "dft", "energy_above_hull_meV_per_atom": 33, "magnetic_order": "ferromagnetic", "kind_of_order_is_decided_in_this_method": false}, "notes_on_the_results": {"notes": ["The anisotropy is not settled, since r²SCAN loses the gap that the crystal has in its ground state; and since the spins' response to spin–orbit coupling could not be solved in second variation. The finest k-mesh has 120 points, with a smearing of 0.1 eV.", "The remaining notes are on the crystal's structure and ground state.", "The magnetic order is undecided, since the lowest states are too close to rank with confidence."]}, "run_times": {"this_calculation": ["r²SCAN single point with force-theorem magnetic anisotropy, stopped by an error (12 atoms, 120 k-points, spin-polarised): 2.7 min on 16 vCPUs (Intel Xeon).", "r²SCAN single point (12 atoms, 120 k-points, spin-polarised): 50 s on 16 vCPUs (Intel Xeon).", "pymatgen, Ewald sums of magnetic dipoles: 1 s on 4 vCPUs (AMD EPYC).", "Together these used 57 vCPU-minutes."]}}